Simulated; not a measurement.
{"material": "amorphous As₂₇In₁₀Se₆₃", "family": "selector and phase-change alloys", "design": {"base": "Se", "second": "As", "second_percent": 27, "third": "In", "third_percent": 10, "fourth": null, "fourth_percent": 0}, "nominal_atomic_percent": {"As": 27.0, "In": 10.0, "Se": 63.0}, "method": "One cell of this glass, which learned potentials quenched from the melt and DFT then relaxed. One cell's values scatter about the glass's. The melts were cooled under a load, which was chosen to bring six trial glasses near their measured densities. So fast a quench leaves more disorder than a real glass has, and the composition may really crystallise or unmix. VASP then calculated the cells in r²SCAN+rVV10 at one k-point, without spin. A cell counts as relaxed if no force is over 0.15 eV/Å. A learned potential proposes how the ions follow a strain or a field, and directions in which it slides are pinned. That can leave one cell's modulus a fifth too high. The moduli are Voigt's averages, an upper bound. Neighbours are counted within 0.4 Å of the sum of their covalent radii but not across four-membered rings, and their means are over the atoms. The mean bond length averages each kind of bond's median. The formation energy is from the elements' crystals and molecules, whose runs had their own cutoff and k-meshes, with no correction. The electrons' responses are plain r²SCAN's. The spectrum is of independent electrons on a finer mesh, with the empty bands raised by HSE06's shift. Tauc's line is fitted where α is 100,000 to 400,000 per cm. The index is at 1550 nm, from that spectrum alone. The index leaves out the defects' absorption, below the Tauc gap or under 0.25 eV in r²SCAN. A nearly gapless cell's index can be a fifth from the others'.", "check_against_measurements": {"summary": "Against measurements on chalcogenide films and glasses, this method's mean error, and its root-mean-square error in a change, were: density 3% low and 4% (32 cases, and 1 with no value); Young's modulus 14% low and 20% (32 cases); index 7% high and 11% (18 cases); dielectric constant κ 4% high and 24% (8 cases, and 2 with no value); Tauc gap 22% low and 29% (27 cases). Over amorphous materials of all sorts, they were 1% high and 2% for 50 bond lengths, and 1% high and 13% for 53 coordination numbers. Between like materials the Tauc gap did no better than predicting no change. There were too few cases to judge dielectric constant κ. No formation energy or thermal conductivity was compared.", "properties": {"density": {"bar": "met", "least_change_taken_as_resolved": "10%"}, "Young's modulus": {"bar": "missed, with an error in a change of 20%, against a bar of 13% and 44% for predicting no change", "least_change_taken_as_resolved": "22%"}, "refractive index": {"bar": "missed, with an error in a change of 11%, against a bar of 3.5% and 22% for predicting no change", "least_change_taken_as_resolved": "13%"}, "mean bond length": {"bar": "missed, with an error in a change of 2.7% among films, against a bar of 2% and 22% for predicting no change", "least_change_taken_as_resolved": "4%"}, "mean coordination number": {"bar": "missed, with an error in a change of 13% (15% among films), against a bar of 10% and 69% for predicting no change", "least_change_taken_as_resolved": "17%"}}, "failed": {"Tauc gap, between like materials": "an error in a change of 29%, against a bar of 9% and 24% for predicting no change"}}, "atoms_in_the_cell": {"As": 28, "In": 10, "Se": 65}, "density_g_per_cm3": 4.662, "mean_coordination": 2.66, "mean_bond_length_angstrom": 2.506, "formation_energy_ev_per_atom": -0.152, "failures": ["It gave no elastic constants. They came out unstable, which this method's noise can cause."], "structure_from_the_learned_potential": {"cubic_cell_side_angstrom": 14.392, "positions_angstrom": {"As": [[4.54, 7.132, 8.766], [2.131, 3.299, 12.23], [8.826, 12.714, 11.377], [4.416, 14.124, 7.231], [11.55, 4.683, 5.801], [2.655, 4.819, 3.608], [3.326, 3.889, 8.766], [6.617, 1.893, 2.087], [0.121, 6.477, 1.196], [12.762, 7.906, 0.131], [0.628, 7.212, 8.319], [8.951, 10.144, 14.112], [0.254, 13.614, 0.547], [7.723, 4.005, 13.785], [12.109, 1.298, 11.358], [5.68, 8.942, 11.31], [10.783, 5.209, 1.331], [7.836, 7.709, 5.54], [11.232, 0.541, 0.373], [4.485, 12.646, 3.169], [9.73, 4.238, 10.893], [3.115, 10.282, 0.837], [5.338, 5.254, 6.282], [8.637, 1.297, 5.265], [4.657, 11.708, 9.447], [10.246, 11.836, 7.997], [1.381, 12.224, 6.716], [12.728, 13.629, 6.577]], "In": [[8.504, 12.946, 2.462], [0.122, 1.288, 3.256], [5.519, 9.323, 3.243], [0.202, 6.383, 11.982], [13.954, 6.947, 4.696], [8.866, 1.049, 9.129], [7.187, 5.605, 2.251], [0.586, 3.369, 6.42], [11.312, 8.647, 7.45], [9.483, 8.896, 10.725]], "Se": [[6.425, 0.943, 4.292], [4.388, 1.505, 13.756], [0.204, 2.555, 0.942], [5.104, 4.55, 3.942], [11.117, 7.612, 1.838], [14.22, 8.293, 10.207], [9.326, 3.539, 8.658], [3.272, 10.718, 3.864], [4.57, 12.214, 0.78], [13.912, 12.087, 5.167], [10.257, 11.496, 1.225], [13.116, 1.477, 5.479], [6.679, 11.664, 3.875], [8.346, 11.093, 9.532], [2.272, 2.571, 4.405], [9.873, 10.425, 6.119], [4.174, 3.182, 10.893], [4.81, 8.58, 0.865], [3.015, 10.33, 12.779], [12.68, 13.871, 1.978], [7.52, 7.847, 12.2], [5.703, 5.006, 0.202], [1.524, 13.57, 2.555], [0.707, 10.963, 12.57], [2.817, 8.713, 7.85], [14.027, 8.701, 6.723], [11.168, 6.999, 5.249], [1.263, 1.079, 11.86], [7.91, 14.243, 7.01], [5.34, 3.21, 7.592], [9.031, 6.023, 14.26], [0.536, 4.183, 10.68], [1.869, 2.075, 8.301], [13.11, 4.803, 7.665], [7.708, 5.328, 6.078], [3.365, 13.77, 9.383], [2.581, 10.297, 9.526], [12.006, 13.746, 12.814], [10.789, 10.093, 12.593], [7.378, 4.294, 11.432], [12.165, 6.287, 12.896], [4.181, 1.634, 1.713], [9.986, 2.136, 12.155], [2.051, 5.758, 5.741], [0.767, 8.16, 2.765], [2.947, 14.216, 13.043], [7.445, 0.145, 0.712], [4.099, 7.045, 11.067], [12.432, 2.661, 0.068], [10.055, 7.091, 9.057], [6.176, 8.857, 8.879], [5.164, 11.81, 7.139], [2.581, 14.013, 5.638], [0.038, 13.546, 8.245], [7.394, 11.727, 13.013], [12.021, 10.686, 9.042], [14.268, 11.195, 0.317], [13.156, 4.495, 3.982], [5.515, 8.265, 5.675], [11.332, 0.101, 9.418], [7.176, 14.328, 10.784], [10.11, 14.235, 4.053], [7.943, 7.959, 3.086], [9.31, 4.253, 2.988], [1.81, 6.869, 13.953]]}}, "structure_relaxed_by_dft": {"cubic_cell_side_angstrom": 14.397, "positions_angstrom": {"As": [[4.607, 7.056, 9.056], [1.989, 3.291, 12.144], [9.049, 12.621, 11.484], [4.437, 13.947, 6.997], [11.553, 4.634, 5.648], [2.751, 4.658, 3.61], [3.269, 3.851, 8.706], [6.628, 1.747, 2.256], [0.015, 6.626, 1.03], [12.297, 8.032, 14.212], [0.678, 7.264, 8.372], [9.141, 9.996, 14.346], [0.097, 13.769, 0.551], [7.69, 3.846, 13.606], [12.194, 1.333, 11.451], [6.064, 9.114, 11.318], [10.583, 5.168, 1.311], [7.564, 7.874, 5.754], [11.239, 1.026, 0.535], [4.5, 12.648, 2.907], [9.755, 4.335, 10.659], [3.218, 10.161, 0.854], [5.363, 5.192, 6.423], [8.48, 1.218, 5.457], [4.638, 11.634, 9.413], [10.256, 11.823, 8.074], [1.263, 12.021, 6.671], [12.696, 13.62, 6.654]], "In": [[8.518, 12.882, 2.562], [0.168, 1.321, 3.301], [5.702, 9.208, 3.158], [14.301, 6.252, 11.839], [13.982, 6.778, 4.738], [8.982, 0.937, 9.244], [7.204, 5.477, 2.508], [0.596, 3.272, 6.431], [11.478, 8.617, 7.309], [9.885, 8.99, 10.537]], "Se": [[6.315, 0.771, 4.428], [4.603, 2.388, 13.971], [0.431, 2.776, 1.055], [5.204, 4.367, 4.031], [10.985, 7.659, 1.75], [14.22, 8.345, 10.271], [9.43, 3.379, 8.517], [3.174, 10.613, 3.288], [4.699, 12.082, 0.567], [13.75, 12.017, 5.195], [10.334, 11.332, 1.559], [13.119, 1.463, 5.541], [6.565, 11.609, 3.893], [8.348, 11.043, 9.596], [2.403, 2.436, 4.492], [10.055, 10.5, 6.121], [4.072, 3.257, 10.895], [4.867, 8.381, 0.848], [2.662, 12.093, 12.193], [12.551, 14.151, 2.075], [7.912, 7.901, 12.047], [5.505, 4.614, 14.345], [1.43, 13.536, 2.514], [0.333, 11.638, 12.22], [2.859, 8.63, 8.067], [14.158, 8.719, 6.669], [11.22, 6.985, 5.075], [1.191, 1.019, 11.815], [7.946, 14.073, 7.188], [5.384, 3.153, 7.675], [8.609, 5.985, 0.067], [0.397, 4.095, 10.521], [1.899, 1.974, 8.285], [13.153, 4.884, 7.475], [7.701, 5.547, 6.473], [3.506, 13.769, 9.215], [2.554, 10.261, 9.708], [11.736, 13.965, 13.062], [11.062, 9.97, 12.837], [7.391, 4.272, 11.287], [11.839, 6.206, 12.801], [4.216, 1.72, 1.779], [10.109, 2.395, 12.12], [2.026, 5.703, 5.66], [0.764, 8.06, 2.68], [2.682, 14.233, 13.257], [7.302, 14.368, 0.803], [4.38, 7.266, 11.381], [12.724, 2.948, 0.065], [10.302, 7.023, 8.947], [6.218, 8.829, 8.845], [5.108, 11.6, 7.086], [2.537, 13.731, 5.5], [0.073, 13.423, 8.249], [7.712, 11.62, 13.204], [11.936, 10.543, 9.256], [14.366, 11.373, 0.104], [13.116, 4.401, 3.797], [5.192, 8.12, 5.507], [11.469, 0.04, 9.56], [7.446, 14.316, 11.12], [10.006, 14.336, 4.121], [8.053, 7.847, 3.315], [9.357, 4.079, 3.053], [1.604, 6.939, 13.763]]}}, "run_times": ["melt and quench on a learned NEP in LAMMPS, and an anneal on PET-MAD-S 1.6, 6 runs (97 to 103 atoms): 889 to 1,344 s each on 4 vCPUs (AMD EPYC, Intel Xeon).", "r²SCAN+rVV10 relaxation in VASP, 6 runs (97 to 103 atoms): 515 to 2,777 s each on 16 vCPUs (AMD EPYC).", "r²SCAN response to a field in VASP, 3 runs (97 to 103 atoms): 1,699 to 2,008 s each on 16 vCPUs (AMD EPYC, Intel Xeon).", "r²SCAN+rVV10 force constants in VASP, 3 runs (97 to 103 atoms): 573 to 875 s each on 16 vCPUs (AMD EPYC, Intel Xeon).", "r²SCAN+rVV10 elastic constants in VASP, 5 runs (97 to 103 atoms): 676 to 1,452 s each on 16 vCPUs (AMD EPYC).", "HSE06 levels in VASP, 4 runs (97 to 103 atoms): 221 to 1,450 s each on 16 vCPUs (AMD EPYC).", "r²SCAN optical spectrum in VASP, 4 runs (97 to 103 atoms): 505 to 923 s each on 16 vCPUs (AMD EPYC, Intel Xeon).", "r²SCAN response to a field in VASP, with no result: 93 s on 16 vCPUs (Intel Xeon).", "r²SCAN+rVV10 elastic constants in VASP, with no result: 948 s on 16 vCPUs (Intel Xeon)."]}